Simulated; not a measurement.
{"formula": "CuNb(PO4)2", "space_group": "P2_1/m", "property": "spin–orbit splittings at the band edges", "method": {"name": "r²SCAN with spin–orbit coupling", "program": "dft", "known_error": "In our tests on 11 semiconductors with no atom heavier than tellurium, r²SCAN's split-off energies were typically 5% under the measured ones (in Carrier and Wei, arXiv:cond-mat/0403409), while its gaps are usually too narrow, and its spin splittings have had only one test against measurement (Sakano et al., arXiv:1205.3005)."}, "notes": ["The bands, and so the gap, were made self-consistent with spin–orbit coupling, with no atom moved.", "The crystal has an inversion, which with time reversal keeps every level twofold, so no band's spins are split.", "Coordinates of k are in the reciprocal axes of the conventional cell.", "The remaining notes are on the crystal's structure and ground state.", "r²SCAN binds monovalent Cu in oxides too weakly against divalent Cu and the metal, by about 0.1 eV for each Cu atom in our test against measurement. So it makes Cu₂O unstable against CuO and Cu, though the real one is stable.", "r²SCAN puts Cu's and Ag's filled d levels too high, so such a compound's gap is typically 0.8 to 1.5 eV too narrow, and can close."], "values": {"r²SCAN_gap_without_the_coupling_eV": 0.48, "r²SCAN_gap_with_the_coupling_eV": 0.47, "valence_top_at": "near k = (0, 0.46, 0.5)", "conduction_bottom_at": "near k = (0.5, 0.17, −0.5)", "valence_spin_splitting_meV": 0, "valence_spin_splitting_coefficient_α_eV_Å": 0, "conduction_spin_splitting_meV": 0, "conduction_spin_splitting_coefficient_α_eV_Å": 0}, "structure": {"cell": {"a": 5.084, "b": 6.066, "c": 9.728, "beta": 91.79}, "sites": [["Cu", "2e", 0.0981, 0.25, 0.215], ["Nb", "2e", 0.4228, 0.25, 0.7249], ["P", "2e", 0.5772, 0.25, 0.4063], ["P", "2e", 0.8458, 0.25, 0.9072], ["O", "2e", 0.1212, 0.25, 0.8439], ["O", "2e", 0.2838, 0.25, 0.3878], ["O", "2e", 0.649, 0.25, 0.563], ["O", "2e", 0.8623, 0.25, 0.0594], ["O", "4f", 0.2909, 0.5432, 0.6572], ["O", "4f", 0.3223, 0.5582, 0.1593]], "relaxed_in": "r²SCAN", "starting_structure": "a calculated one from the Alexandria database"}, "ground_state": {"method": "r²SCAN", "program": "dft", "energy_above_hull_meV_per_atom": 81, "magnetic_order": "none"}, "notes_on_the_results": {"notes": ["Without the coupling, neither edge is a threefold level that lies clear of the other bands, so no split-off energy is given."]}, "run_times": {"this_property": ["r²SCAN+SOC single point with band energies (24 atoms, 48 k-points, with a search for the band edges over many further k-points): 22 s on 16 vCPUs (AMD EPYC)."]}}